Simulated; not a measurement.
{"formula": "CsKAsP2", "space_group": "Fmmm", "property": "band gap", "method": {"name": "HSE06, without phonons or spin–orbit coupling, but for the values that name the coupling", "program": "dft", "known_error": "In our tests on 150 semiconductors to which it gave 1 to 4 eV, HSE06 missed the measured gap by 0.3 eV on average, and was up to about 1 eV too narrow in ionic ones."}, "notes": ["Coordinates of k are in the reciprocal axes of the conventional cell."], "structure": {"cell": {"a": 9.805, "b": 9.778, "c": 13.019}, "sites": [["Cs", "8h", 0, 0.2064, 0], ["K", "8f", 0.25, 0.25, 0.25], ["As", "8i", 0, 0, 0.3244], ["P", "16n", 0.197, 0, 0.4177]], "relaxed_in": "r²SCAN+rVV10", "starting_structure": "a calculated one from the Open Quantum Materials Database"}, "values": {"band_gap_eV": 1.28, "gap_type": "direct", "valence_top_at": "zone-boundary point k = (0, 1, 0)", "conduction_bottom_at": "zone-boundary point k = (0, 1, 0)", "least_direct_gap_eV": 1.28, "band_gap_with_spin_orbit_eV": 1.28}, "ground_state": {"method": "r²SCAN+rVV10", "program": "dft", "energy_above_hull_meV_per_atom": 6, "band_gap_eV": 0.9, "magnetic_order": "none"}, "notes_on_the_results": {"notes": ["Spin–orbit coupling doesn't change the gap in r²SCAN on this structure, and so is taken not to change HSE06's."]}, "run_times": {"this_property": ["HSE06 single point with band energies (10 atoms, 4×4×4 k-mesh, bands at 1 k-point): 16 s on 16 vCPUs (Intel Xeon).", "r²SCAN single point, 2 runs (10 atoms): 8 s (32 k-points) and 17 s (128 k-points) on 4 vCPUs (Intel Xeon).", "r²SCAN single point with band energies (10 atoms, 75 k-points, bands at 88 k-points): 7 s on 16 vCPUs (Intel Xeon).", "r²SCAN single point with band energies (10 atoms, 75 k-points, bands at 4 k-points): 11 s on 4 vCPUs (Intel Xeon).", "r²SCAN+SOC single point with band energies (10 atoms, 4×4×4 k-mesh, with a search for the band edges over many further k-points): 12 s on 16 vCPUs (Intel Xeon).", "Together these used 12 vCPU-minutes.", "Of these, the runs added for a study of the band edges with spin–orbit coupling (methods run: r²SCAN, r²SCAN+SOC) used 7.5 vCPU-minutes.", "A calculation may also rest on runs that weren't added for it."]}}